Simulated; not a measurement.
{"material": "amorphous SiO₂/largely crystalline HfO₂ with an oxide layer of 75% In and 25% Ca", "family": "dipole layers between amorphous silica and largely crystalline hafnia", "design": {"dopant": "Ca", "codopant": "In", "share": 75}, "added_cations_1e14_per_cm2": {"Ca": 1.81, "In": 5.44}, "method": "Learned potentials made this structure. NEP89 quenched the two films, and PET-MAD relaxed them, and then, with every mass set to 25 u, melted the middle of the stack at 5000 K, held it at 3200 K for 4.5 ps, cooled it to 1400 K in 9 ps and then to 100 K, and relaxed it. r²SCAN at 500 eV (PAW, Γ point, dipole correction) then relaxed it for up to 12 steps, towards 0.12 eV/Å. Atoms tagged 0 stayed where the potentials put them, and those tagged 2 moved as one body. The undoped stacks' and crystalline oxides' values were calculated beforehand in the DFT code, with the same PAW files. A threshold shift is the vacuum step of a blank, which is the same stack with a layer of HfO₂, less this stack's.", "check_against_measurements": "This method missed its check: for six elements, differences between mean shifts were 0.32 V off, where 0.25 was allowed and predicting no change gives 0.44. That supports a large change's direction, and not its size. The other quantities are unchecked. No measured shift was compared for Ca. No measured shift was compared for In.", "limits": "There is no silicon channel, gate metal or fixed charge, and the layer was put at the interface by hand. The potentials have no explicit long-range electrostatics. PET-MAD's energies favour large dipoles more than r²SCAN's do, so it probably exaggerates differences between layers. The slab's free faces can set its gap. The melt's height is fixed by an assumed volume for each oxide, which the added thickness mostly repeats.", "note": "This is one small glass. Its step scatters from glass to glass by 0.6 to 1.2 V, depending on the layer, so only the mean of many is a prediction. A state's shares are as the DFT code divides it among the atoms, and another division would give other shares.", "zero_of_the_shifts": "The blank only adds HfO₂ to HfO₂, which should shift nothing, yet its vacuum step lies 0.26 ± 0.05 V from that of the stack with no layer, for an unknown cause. So the zero of these shifts is unsure by about that much, and those from the blank were mostly more negative than the measured ones.", "threshold_shift_of_all_cells_V": {"mean": -0.485, "standard_error": 0.079, "cells": 127, "mean_from_the_stack_with_no_layer": -0.219}, "r2SCAN": {"vacuum_step_hafnia_less_silica_eV": -0.782, "slab_gap_eV": 3.38, "highest_filled_state_shares": {"O": 0.95, "Si": 0.0, "Hf": 0.03, "In": 0.02, "Ca": 0.01}, "lowest_empty_state_shares": {"O": 0.57, "Si": 0.03, "Hf": 0.08, "In": 0.3, "Ca": 0.01}, "threshold_shift_V": -0.484, "largest_force_left_eV_per_angstrom": 0.097, "dopants": {"Ca": {"effective_coordination_number": 5.78, "oxygen_bond_angstrom": 2.388, "share_of_its_oxygens_on_Si": 0.5, "share_of_its_oxygens_on_Hf": 0.58}, "In": {"effective_coordination_number": 5.05, "oxygen_bond_angstrom": 2.149, "share_of_its_oxygens_on_Si": 0.43, "share_of_its_oxygens_on_Hf": 0.57}}, "Si_O_Si_bridges": 45, "oxygens_on_one_Si": 8, "O_O_bonds": 0}, "structure_from_the_learned_potentials": {"cell_angstrom": [10.5, 10.5, 29.0], "elements": "O O Si O O O O O O Si Si O Si Si Si O O O Si O O O Si O O O Si Si O O Si O O O Si O Si O O Si O O O O O Si O Si O Si Si O O Si Si Si O O O O O Si O O O O Si Si O O O O Hf O O Hf Hf O O Hf O O O Hf O O O O O O O O O Hf O O O Hf Hf O O Hf O Hf O O Hf O Hf O Hf O O O Hf O Hf Hf O O O O O Hf Hf O Hf Hf Hf Hf O O O O O O Hf O O O O Hf O O In O O O In In In O O O In Ca Ca O In O O O O", "tags": "0111101110000010111110111110000101101110001000100110001101101110110101012112212111112221121122221122211112222121211112222211211211111122112222221111111111111111111", "positions_angstrom": [[4.499, 5.243, 8.262], [1.85, 2.614, 10.081], [4.894, 4.194, 12.303], [3.555, 4.904, 17.807], [7.662, 9.984, 14.815], [5.368, 9.921, 8.092], [3.914, 4.435, 13.572], [9.143, 0.136, 10.23], [9.934, 5.376, 11.023], [0.792, 3.009, 8.913], [7.914, 2.068, 6.638], [8.447, 5.785, 8.772], [2.76, 0.124, 5.898], [0.438, 2.083, 6.128], [8.871, 6.373, 10.242], [2.792, 8.955, 5.484], [2.358, 2.908, 12.7], [9.425, 7.906, 10.024], [2.952, 6.924, 11.77], [7.773, 6.528, 11.391], [0.923, 9.52, 10.114], [0.823, 3.657, 5.743], [6.166, 6.768, 11.879], [5.975, 1.041, 10.117], [9.919, 9.254, 12.353], [7.952, 2.127, 11.386], [1.664, 2.015, 11.592], [3.788, 9.513, 8.285], [1.086, 4.467, 8.194], [6.609, 2.054, 5.633], [2.963, 7.455, 6.315], [5.653, 6.65, 10.27], [4.731, 3.863, 6.008], [5.483, 2.704, 12.185], [4.387, 5.765, 9.79], [4.02, 1.155, 5.479], [2.17, 4.437, 13.456], [2.367, 8.463, 12.03], [6.573, 8.056, 12.829], [8.201, 5.135, 7.314], [9.337, 1.757, 5.885], [6.716, 5.608, 6.746], [0.048, 1.734, 11.863], [8.079, 3.522, 7.342], [2.84, 0.066, 7.517], [6.01, 0.874, 8.508], [6.112, 5.23, 12.666], [5.057, 2.26, 6.166], [9.622, 5.495, 6.544], [9.34, 1.68, 10.717], [6.444, 1.562, 11.585], [3.342, 8.028, 7.792], [1.396, 0.926, 5.438], [5.08, 5.308, 6.733], [2.306, 9.65, 10.897], [9.813, 5.157, 12.661], [7.493, 1.018, 7.829], [2.339, 0.53, 11.756], [4.308, 4.493, 10.819], [1.676, 6.366, 6.332], [3.036, 6.62, 10.169], [6.716, 0.741, 14.372], [9.821, 2.772, 9.62], [4.261, 6.503, 5.935], [3.542, 9.606, 9.886], [0.448, 4.137, 13.32], [0.707, 5.04, 6.682], [9.926, 9.28, 10.71], [0.707, 1.94, 7.71], [2.001, 4.935, 15.03], [5.08, 1.998, 7.778], [6.4, 0.421, 12.746], [9.052, 4.686, 22.023], [5.59, 10.37, 19.853], [5.25, 0.61, 15.093], [3.801, 2.1, 23.129], [7.301, 2.1, 23.131], [2.419, 2.504, 16.566], [5.55, 6.049, 23.504], [3.505, 0.943, 16.078], [8.572, 4.182, 13.129], [2.303, 7.462, 16.291], [0.077, 7.599, 17.787], [9.013, 9.829, 16.516], [0.297, 8.823, 21.747], [9.053, 3.244, 23.553], [3.8, 8.822, 21.744], [2.047, 4.876, 19.898], [7.806, 8.397, 17.216], [3.804, 6.1, 21.545], [9.037, 7.53, 19.843], [3.31, 10.168, 17.596], [7.295, 8.821, 21.746], [9.045, 9.935, 22.031], [7.298, 6.102, 21.545], [9.046, 0.8, 23.503], [5.547, 7.129, 18.7], [0.211, 6.414, 19.393], [5.548, 9.939, 22.034], [7.305, 3.572, 21.737], [2.05, 3.242, 23.547], [0.404, 0.796, 19.363], [7.375, 2.863, 18.806], [3.85, 6.14, 19.426], [9.065, 4.971, 19.854], [0.301, 6.103, 21.544], [5.553, 4.688, 22.022], [5.549, 0.804, 23.51], [0.297, 7.346, 23.134], [9.042, 0.103, 19.889], [3.799, 7.346, 23.133], [4.74, 1.887, 18.051], [9.044, 8.49, 23.558], [5.485, 4.844, 19.901], [8.973, 3.906, 17.986], [2.01, 10.046, 19.867], [7.439, 6.527, 19.561], [0.299, 2.099, 23.127], [2.048, 6.047, 23.5], [3.803, 3.571, 21.735], [2.049, 0.8, 23.5], [0.296, 0.852, 21.544], [7.734, 6.535, 15.082], [7.286, 0.891, 19.256], [7.295, 7.346, 23.135], [0.317, 4.995, 17.825], [1.832, 3.589, 18.159], [2.048, 9.934, 22.028], [6.586, 7.004, 16.623], [1.776, 8.633, 17.737], [10.034, 8.629, 15.113], [2.213, 2.056, 19.412], [10.11, 0.878, 15.031], [0.322, 10.218, 17.645], [3.806, 0.852, 21.546], [2.048, 8.489, 23.556], [3.758, 0.685, 19.352], [7.559, 5.511, 17.832], [7.296, 0.852, 21.547], [0.301, 3.572, 21.733], [5.546, 8.493, 23.562], [2.052, 4.686, 22.022], [9.049, 6.049, 23.502], [5.551, 3.246, 23.548], [9.522, 2.67, 14.365], [8.913, 3.914, 15.984], [7.864, 0.64, 17.433], [2.067, 5.801, 12.482], [3.679, 5.857, 15.766], [5.594, 3.796, 18.005], [8.479, 8.051, 13.664], [2.229, 7.388, 19.268], [4.981, 7.481, 15.565], [5.656, 4.791, 16.118], [7.178, 4.524, 14.652], [4.676, 8.926, 13.876], [0.207, 6.409, 15.735], [10.402, 2.531, 18.451], [0.693, 9.957, 13.988], [4.427, 7.081, 12.414], [7.344, 2.222, 14.519], [2.58, 10.304, 14.741], [9.924, 6.53, 13.462]]}, "structure_after_r2SCAN": {"cell_angstrom": [10.5, 10.5, 29.0], "elements": "O O Si O O O O O O Si Si O Si Si Si O O O Si O O O Si O O O Si Si O O Si O O O Si O Si O O Si O O O O O Si O Si O Si Si O O Si Si Si O O O O O Si O O O O Si Si O O O O Hf O O Hf Hf O O Hf O O O Hf O O O O O O O O O Hf O O O Hf Hf O O Hf O Hf O O Hf O Hf O Hf O O O Hf O Hf Hf O O O O O Hf Hf O Hf Hf Hf Hf O O O O O O Hf O O O O Hf O O In O O O In In In O O O In Ca Ca O In O O O O", "tags": "0111101110000010111110111110000101101110001000100110001101101110110101012112212111112221121122221122211112222121211112222211211211111122112222221111111111111111111", "positions_angstrom": [[4.499, 5.243, 8.262], [1.862, 2.604, 10.06], [4.94, 4.202, 12.257], [3.649, 4.996, 17.448], [7.786, 9.868, 14.744], [5.368, 9.921, 8.092], [3.929, 4.449, 13.502], [9.168, 0.214, 10.093], [10.037, 5.485, 10.87], [0.792, 3.009, 8.913], [7.914, 2.068, 6.638], [8.447, 5.785, 8.772], [2.76, 0.124, 5.898], [0.438, 2.083, 6.128], [8.898, 6.44, 10.172], [2.792, 8.955, 5.484], [2.384, 2.867, 12.681], [9.359, 7.988, 9.888], [2.963, 6.945, 11.711], [7.809, 6.521, 11.331], [0.93, 9.516, 9.966], [0.823, 3.657, 5.743], [6.195, 6.811, 11.788], [5.951, 1.046, 10.111], [9.945, 9.316, 12.19], [7.948, 2.189, 11.282], [1.649, 2.013, 11.562], [3.788, 9.513, 8.285], [1.086, 4.467, 8.194], [6.609, 2.054, 5.633], [2.963, 7.455, 6.315], [5.673, 6.676, 10.2], [4.731, 3.863, 6.008], [5.515, 2.704, 12.192], [4.403, 5.776, 9.767], [4.02, 1.155, 5.479], [2.17, 4.423, 13.361], [2.317, 8.453, 11.95], [6.598, 8.13, 12.661], [8.201, 5.135, 7.314], [9.337, 1.757, 5.885], [6.716, 5.608, 6.746], [0.028, 1.774, 11.796], [8.079, 3.522, 7.342], [2.84, 0.066, 7.517], [6.01, 0.874, 8.508], [6.124, 5.282, 12.6], [5.057, 2.26, 6.166], [9.622, 5.495, 6.544], [9.335, 1.733, 10.644], [6.479, 1.576, 11.555], [3.342, 8.028, 7.792], [1.396, 0.926, 5.438], [5.08, 5.308, 6.733], [2.267, 9.636, 10.824], [9.863, 5.216, 12.484], [7.493, 1.018, 7.829], [2.256, 0.498, 11.712], [4.346, 4.495, 10.782], [1.676, 6.366, 6.332], [3.051, 6.624, 10.117], [6.916, 0.686, 14.306], [9.814, 2.85, 9.583], [4.261, 6.503, 5.935], [3.554, 9.615, 9.884], [0.477, 4.171, 13.124], [0.707, 5.04, 6.682], [9.919, 9.34, 10.562], [0.707, 1.94, 7.71], [1.991, 4.915, 14.921], [5.08, 1.998, 7.778], [6.56, 0.405, 12.669], [9.186, 4.834, 21.653], [5.714, 10.478, 19.5], [5.418, 0.588, 14.949], [3.934, 2.247, 22.758], [7.434, 2.248, 22.76], [2.534, 2.574, 16.24], [5.683, 6.196, 23.133], [3.652, 1.036, 15.803], [8.616, 4.232, 12.898], [2.332, 7.545, 15.861], [0.099, 7.84, 17.432], [9.202, 9.544, 16.54], [0.43, 8.97, 21.377], [9.187, 3.392, 23.182], [3.934, 8.97, 21.374], [2.129, 5.025, 19.534], [7.846, 8.256, 17.398], [3.938, 6.248, 21.174], [9.32, 7.713, 19.63], [3.45, 10.238, 17.293], [7.428, 8.968, 21.375], [9.178, 10.082, 21.66], [7.432, 6.25, 21.174], [9.179, 0.948, 23.132], [5.585, 7.219, 18.394], [0.409, 6.566, 19.059], [5.682, 10.086, 21.663], [7.438, 3.72, 21.366], [2.183, 3.389, 23.176], [0.555, 0.95, 19.023], [7.533, 2.907, 18.413], [3.964, 6.22, 19.081], [9.205, 5.178, 19.492], [0.434, 6.25, 21.173], [5.686, 4.836, 21.651], [5.683, 0.951, 23.139], [0.431, 7.493, 22.763], [9.195, 0.202, 19.529], [3.932, 7.494, 22.763], [4.876, 1.96, 17.663], [9.178, 8.638, 23.187], [5.49, 4.859, 19.547], [9.091, 4.06, 17.702], [2.15, 10.199, 19.529], [7.693, 6.836, 19.181], [0.432, 2.246, 22.757], [2.182, 6.194, 23.129], [3.936, 3.718, 21.364], [2.182, 0.947, 23.13], [0.43, 0.999, 21.173], [7.843, 6.71, 14.936], [7.421, 0.959, 18.898], [7.429, 7.494, 22.764], [0.425, 5.172, 17.49], [1.932, 3.719, 17.764], [2.182, 10.081, 21.658], [6.571, 7.046, 16.411], [1.923, 8.757, 17.304], [10.14, 8.681, 14.926], [2.357, 2.205, 19.033], [10.306, 0.96, 14.787], [0.495, 10.348, 17.331], [3.94, 0.999, 21.176], [2.182, 8.637, 23.186], [3.883, 0.81, 19.016], [7.59, 5.569, 17.584], [7.43, 1.0, 21.176], [0.434, 3.719, 21.362], [5.679, 8.641, 23.192], [2.186, 4.833, 21.651], [9.182, 6.196, 23.131], [5.685, 3.394, 23.178], [9.599, 2.687, 14.151], [9.058, 4.082, 15.696], [8.011, 0.509, 17.134], [2.11, 5.804, 12.414], [3.726, 5.918, 15.44], [5.724, 3.875, 17.698], [8.533, 8.164, 13.477], [2.353, 7.512, 18.816], [5.011, 7.555, 15.334], [5.768, 4.922, 15.838], [7.345, 4.677, 14.463], [4.721, 9.039, 13.696], [0.251, 6.448, 15.459], [10.52, 2.68, 18.119], [0.809, 10.007, 13.815], [4.437, 7.118, 12.338], [7.514, 2.178, 14.412], [2.732, 10.318, 14.531], [9.952, 6.59, 13.276]]}, "run_times": ["melt and quench of 2 cells with the learned potential PET-MAD, 64 runs (163 atoms): 2,152 to 5,158 s each on 4 vCPUs (AMD EPYC, Intel Xeon).", "r²SCAN relaxation, 127 runs (163 atoms): 127 to 1,056 s each on 16 vCPUs (AMD EPYC, Intel Xeon).", "HSE06 single point, 4 runs (163 atoms): 449 to 488 s each on 16 vCPUs (AMD EPYC)."]}